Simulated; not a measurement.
{"formula": "LiY2IrO6", "space_group": "P2_1/c", "property": "electric field gradients and quadrupole couplings", "method": {"name": "r²SCAN", "program": "dft", "known_error": "These runs use the DFT code's usual PAW data, as the ground state did."}, "notes": ["The gradients are for atoms at rest. Vzz is the tensor's principal value of largest size. A coupling is the size of eQVzz/h, for the isotope's tabulated quadrupole moment Q (Stone, IAEA, INDC(NDS)-0833, 2021). A site's number counts its element's sites in the structure's order.", "Spin–orbit coupling is left out, which can move the gradients at and beside Ir. In our tests it moved some heavy elements' by next to nothing, and Bi's in Bi₂Se₃ by over half.", "The gradients are those of the magnetic state, whose order, uneven filling of the orbitals or slight distortion can give a site a gradient or an asymmetry that the structure's symmetry forbids. Where it makes a site's atoms differ, the largest is given. An NQR line leaves out the hyperfine field of that order, which would split it.", "The gradient at Ir depends on how its open d shell is filled, which spin–orbit coupling, left out here, can change. In our tests on four salts of Fe with nearly degenerate d orbitals, the splittings were mostly 1.6 to 3 times too large.", "The remaining notes are on the crystal's structure and ground state.", "The magnetic orders were compared without spin–orbit coupling, which is strong on Ir, and can change which is lowest.", "r²SCAN can choose the wrong magnetic order, or give one to a crystal that really has none."], "caution": "The crystal's structure or ground state is in some doubt; see the notes after the results.", "structure": {"cell": {"a": 5.26, "b": 5.653, "c": 9.079, "beta": 123.18}, "sites": [["Li", "2a", 0, 0, 0], ["Y", "4e", 0.2228, 0.0801, 0.7438], ["Ir", "2d", 0.5, 0, 0.5], ["O", "4e", 0.1334, 0.1847, 0.4428], ["O", "4e", 0.2718, 0.7097, 0.439], ["O", "4e", 0.369, 0.0428, 0.2507]], "relaxed_in": "r²SCAN", "starting_structure": "a guess, made by putting other elements into another crystal's structure, and relaxing or resizing it with learned potentials"}, "values": {"sites": {"Li": {"Vzz_1e21_V_per_m2": 0.102, "asymmetry": 0.64, "isotope": "7Li", "quadrupole_coupling_size_MHz": 0.099, "highest_NQR_line_MHz": 0.053}, "Y": {"Vzz_1e21_V_per_m2": -7.92, "asymmetry": 0.61}, "Ir": {"Vzz_1e21_V_per_m2": 24.6, "asymmetry": 0.27, "Vzz_axis": "towards a neighbouring O", "isotope": "191Ir", "quadrupole_coupling_size_MHz": 485, "highest_NQR_line_MHz": 245}, "O1": {"Vzz_1e21_V_per_m2": 8.24, "asymmetry": 0.28, "isotope": "17O", "quadrupole_coupling_size_MHz": 5.1, "highest_NQR_line_MHz": 1.51}, "O2": {"Vzz_1e21_V_per_m2": 6.13, "asymmetry": 0.48, "isotope": "17O", "quadrupole_coupling_size_MHz": 3.79, "highest_NQR_line_MHz": 1.09}, "O3": {"Vzz_1e21_V_per_m2": 8.45, "asymmetry": 0.22, "isotope": "17O", "quadrupole_coupling_size_MHz": 5.23, "highest_NQR_line_MHz": 1.55}}}, "ground_state": {"method": "r²SCAN", "program": "dft", "energy_above_hull_meV_per_atom": 6, "magnetic_order": "antiferromagnetic"}, "notes_on_the_results": {"notes": ["By Löwdin's projections in the DFT code, Ir's d orbitals hold 6.79 electrons, and dxy + dx²−y² − (dxz + dyz)/2 − dz² is +0.48, with z along the axis of Vzz. These counts move charge from anions to cations, so they compare only between sites with like neighbours, and to about 0.03 electron. A positive imbalance makes Vzz more positive, but uneven p orbitals, which aren't counted, often outweigh it.", "The gradient at Ir is less sure than the known error says.", "The remaining notes are on the crystal's structure and ground state.", "Without a U, the gap in r²SCAN of a compound with moments on an open d shell can be several times too narrow.", "By the formula's charges, its Ir has four 5d electrons, and in an octahedron spin–orbit coupling usually leaves such an ion with no moment (J = 0). So the real crystal may well have no moments on Ir, and no order of them. In our tests K₂OsBr₆ and Ba₂YIrO₆ kept their moments even with the coupling, though both are really non-magnetic (Warzanowski et al., doi:10.1103/PhysRevB.108.125120, 2023; and Hammerath et al., arXiv:1707.06027, 2017).", "We don't give the band gap with spin–orbit coupling, which is in doubt."]}, "run_times": {"this_property": ["r²SCAN single point with electric field gradients (40 atoms, 240 k-points, spin-polarised): 1.9 min on 16 vCPUs (Intel Xeon).", "r²SCAN single point (40 atoms, 240 k-points, spin-polarised): 4.0 min on 16 vCPUs (Intel Xeon).", "Together these used 94 vCPU-minutes."]}}